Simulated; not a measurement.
{"formula": "ZrTiO4", "space_group": "P2/c", "property": "core-level binding energy in X-ray photoemission", "of": {"line": "O 1s"}, "method": {"name": "HSE06 without the valence electrons' spin–orbit coupling, with a core electron taken out of one atom in a supercell of 48 atoms, and the valence electrons relaxed (ΔSCF)", "program": "dft", "known_error": "In our tests without moments, this calculation in HSE06 missed 25 measured lines of B to Ti by 0.45 eV on average, mostly on the low side."}, "notes": ["The hole leaves the supercell charged. The DFT code adds 0.46 eV for its periodic images, with the electrons' permittivity of 5.4 to 6.1 that it gives in r²SCAN.", "Counted from the valence band's top, an energy tells as much of that top as of the atom's charge, and a spectrum that is counted from the Fermi level would lie higher.", "The sites of O are numbered as the structure lists them, and a value without a site is the mean over its atoms.", "The energies are the calculation's own, with no measured line to set their scale. In the supercell, the DFT code's search for a lower state of the electrons was off. Satellites, vibrations and surfaces are left out.", "The remaining notes are on the crystal's structure and ground state.", "In a wide-gap oxide of Ti, V, Nb, Ta, Mo or W, the gap in r²SCAN is typically 0 to 15% below the measured edge of absorption, by our tests."], "values": {"binding_energy_from_the_valence_band_top_eV": 526.28, "binding_energy_from_the_valence_band_top_by_site_eV": {"O1": 526.14, "O2": 526.42}, "counted_from": "the valence band's top"}, "structure": {"cell": {"a": 4.901, "b": 5.186, "c": 5.047, "beta": 97.34}, "sites": [["Zr", "2e", 0, 0.237, 0.25], ["Ti", "2f", 0.5, 0.6948, 0.25], ["O", "4g", 0.239, 0.0776, 0.5915], ["O", "4g", 0.2558, 0.4355, 0.9941]], "relaxed_in": "r²SCAN", "starting_structure": "a calculated one from the Alexandria database"}, "ground_state": {"method": "r²SCAN", "program": "dft", "energy_above_hull_meV_per_atom": 5, "magnetic_order": "none"}, "notes_on_the_results": {"notes": ["The same calculation in plain r²SCAN gives a mean of 527.66 eV. Part of that difference is the core's own, and alike in all of the element's crystals."]}, "run_times": {"this_property": ["HSE06 single point (12 atoms, 32 k-points): 10 s on 16 vCPUs (AMD EPYC).", "r²SCAN DFPT permittivity and Born charges with their ground state (12 atoms, 90 k-points, further k-points of its own for the field's response): 7 s on 16 vCPUs (AMD EPYC).", "pydefect, image-charge correction: 1 s on 4 vCPUs (Intel Xeon).", "HSE06 ΔSCF core-level binding energy from a ground state and a spin-polarised core-hole run, 2 runs (48 atoms, 2×2×2 k-mesh): 18 min each on 16 vCPUs (AMD EPYC).", "r²SCAN single point (12 atoms, 32 k-points): 3 s on 4 vCPUs (AMD EPYC).", "r²SCAN ΔSCF core-level binding energy from a ground state and a spin-polarised core-hole run, 2 runs (48 atoms, 2×2×2 k-mesh): 34 s each on 16 vCPUs (AMD EPYC).", "Together these used 9.9 vCPU-hours."]}}